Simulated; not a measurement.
{"formula": "CeNiBi2", "space_group": "P4/nmm", "property": "relaxed structure and formation energy", "method": {"name": "r²SCAN+rVV10", "program": "dft", "known_error": "On compounds with a large volume per atom in our tests, it missed measured formation enthalpies by 0.06 eV per atom and volumes by 1.7% on average. Its competing phases and elements may have used any of our builds. Put on one zero, their energies agreed within 0.13 meV per atom in nine of ten, but about one magnetic run in fifty ended in another state."}, "notes": ["A learned potential took the relaxation's first steps, and DFT finished it. No distortion of lower symmetry was looked for, except any that an order of spins or orbitals brings, so the crystal may be unstable against one.", "The values with spin–orbit coupling rest on a further run, with no atom moved and the spins started along c. All the others leave it out. In our tests on four compounds of Pb, formation energies lay 0.12 eV per atom below measured enthalpies on average without the coupling, and 0.03 below with it.", "The hull is built from a list of measured and predicted phases of these elements, in the same method. Most of those were relaxed by a learned potential and then loosely by DFT, which in a few left the potential's cell as it was.", "In our tests the cohesive energies of 22 transition metals missed by 0.4 eV per atom on average, and a compound carries its elements' errors in proportion.", "Without spin–orbit coupling, which lowers free atoms of Tl, Pb, Bi and Po, the cohesive energy is too high.", "The states at the Fermi level are averaged over about 0.1 eV.", "A label such as Bi1 counts that element's sites, in the structure's order.", "The formation energy is relative to fcc Ce, ferromagnetic fcc Ni and rhombohedral Bi.", "Our list of phases has no other structure of this formula, so none was compared.", "r²SCAN leaves the 4f electron of trivalent Ce at the Fermi level, which can make an insulator a metal. A partly filled 4f shell has several states in r²SCAN, and a calculation can end in one that is up to 0.1 eV per atom above the lowest.", "r²SCAN+rVV10 can give a metal moments that are too large, or that the real one lacks, and can choose the wrong order.", "The moment on Ce is the spin alone, without the orbital moment, which opposes the spin and is usually larger."], "values": {"formation_energy_eV_per_atom": -0.576, "energy_above_hull_meV_per_atom": 22, "cohesive_energy_eV_per_atom": 4.16, "band_gap_eV": 0.0, "states_at_fermi_level_per_eV_per_atom": 0.68, "unenhanced_sommerfeld_coefficient_mJ_per_K2_per_mol_of_atoms": 1.61, "density_g_per_cm3": 10.27, "volume_Å3_per_atom": 24.94, "magnetic_order": "antiferromagnetic", "kind_of_order_is_decided_in_this_method": true, "net_moment_μB_per_formula_unit": 0.0, "formation_energy_with_spin_orbit_eV_per_atom": -0.551, "band_gap_with_spin_orbit_eV": 0.0, "states_at_fermi_level_with_spin_orbit_per_eV_per_atom": 0.73, "dimensions_of_bonding": 3, "is_polar": false, "nearest_neighbours_Å": {"Ni–Bi": 2.64, "Ce–Ni": 3.17, "Bi–Bi": 3.21}, "neighbours": {"Ce": "4 Ni at 3.17 Å and 9 Bi (4 at 3.32, 4 at 3.47 and 1 at 3.57 Å)", "Ni": "4 Bi at 2.64 Å, 4 Ce at 3.17 Å and 4 Ni at 3.21 Å", "Bi1": "4 Bi at 3.21 Å and 4 Ce at 3.47 Å", "Bi2": "4 Ni at 2.64 Å and 5 Ce (4 at 3.32 and 1 at 3.57 Å)"}, "lowest_mixture_of_other_formulas": [{"formula": "Ce2NiBi4", "space_group": "P-4m2", "share_of_atoms": 0.875, "formation_energy_eV_per_atom": -0.683, "structure_is_by_analogy": true}, {"formula": "Ni", "share_of_atoms": 0.125}], "energy_above_that_mixture_meV_per_atom": 22}, "structure": {"origin_choice": 2, "cell": {"a": 4.537, "c": 9.69}, "sites": [["Ce", "2c", 0.25, 0.25, 0.2286], ["Ni", "2a", 0.75, 0.25, 0], ["Bi", "2b", 0.75, 0.25, 0.5], ["Bi", "2c", 0.25, 0.25, 0.86]], "relaxed_in": "r²SCAN+rVV10", "before_relaxation": {"source": "a calculated one from the Open Quantum Materials Database", "space_group": "P4/nmm", "origin_choice": 2, "cell": {"a": 4.612, "c": 9.873}, "sites": [["Ce", "2c", 0.25, 0.25, 0.2297], ["Ni", "2a", 0.75, 0.25, 0], ["Bi", "2b", 0.75, 0.25, 0.5], ["Bi", "2c", 0.25, 0.25, 0.8608]]}}, "notes_on_the_results": {"notes": ["The relaxed crystal is itself among the listed phases, one built by analogy with a form of CeNiSb₂."]}, "run_times": {"relaxation_and_ground_state": ["The learned potential PET-OMat, first guess at the structure, which DFT may not use (8 atoms): 6 s on 4 vCPUs (AMD EPYC).", "r²SCAN+rVV10 single point, 4 runs (8 atoms, spin-polarised): from 66 s to 4.2 min (both of those: 216 k-points, light settings) on 4 vCPUs (Intel Xeon), summing to 10 min.", "r²SCAN+rVV10 single point, 4 runs (spin-polarised): from 32 s (16 atoms, 128 k-points, light settings) to 70 s (8 atoms, 432 k-points) on 16 vCPUs (Intel Xeon), summing to 3.0 min.", "r²SCAN+rVV10 relaxation (8 atoms, 192 k-points, spin-polarised, 6 steps): 1.8 min on 16 vCPUs (Intel Xeon).", "r²SCAN+rVV10 single point (8 atoms, 216 k-points, light settings): 16 s on 4 vCPUs (Intel Xeon).", "r²SCAN+rVV10 single point, 6 runs (spin-polarised): from 8 s (16 atoms, 108 k-points, light settings) to 54 s (8 atoms, 448 k-points) on 16 vCPUs, summing to 2.3 min.", "r²SCAN+rVV10 relaxation, 4 runs (16 atoms, spin-polarised): from 56 s (108 k-points, 5 steps) to 2.2 min (216 k-points, 3 steps) on 16 vCPUs (Intel Xeon), summing to 6.8 min.", "r²SCAN+rVV10 single point with band energies (8 atoms, 448 k-points, bands at 305 k-points, spin-polarised): 71 s on 16 vCPUs (Intel Xeon).", "r²SCAN+rVV10 single point with density of states (8 atoms, 96 k-points, 768-point k-mesh for the density of states, spin-polarised): 44 s on 16 vCPUs (Intel Xeon).", "r²SCAN+rVV10+SOC single point with density of states (8 atoms, 96 k-points, 768-point k-mesh for the density of states): 2.1 min on 16 vCPUs (Intel Xeon).", "Together these used 5.5 vCPU-hours."]}}